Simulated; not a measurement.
{"formula": "TlOsHCl6", "space_group": "Cm", "property": "refractive index and optical absorption", "method": {"name": "r²SCAN+rVV10 by independent particles, moved to HSE06's gap, without excitons, local fields, phonons or spin–orbit coupling", "program": "dft", "known_error": "We have no test on magnets, and in our tests on 54 other crystals with direct gaps over 1.2 eV, it missed the refractive index measured below the gap by 3% on average."}, "notes": ["Spin–orbit coupling, which is left out, may change the gap and this spectrum.", "The onsets share the error of HSE06's gap. In our one test on a magnet of a 4d or 5d metal HSE06's gap was about 2 eV wider than the measured one, and in 44 magnetic insulators of 3d metals it missed by 0.7 eV on average.", "The remaining notes are on the crystal's structure and ground state.", "Without a U, the gap in r²SCAN+rVV10 of a compound with moments on an open d shell can be several times too narrow.", "The magnetic orders were compared without spin–orbit coupling, which is strong on Os, and can change which is lowest.", "r²SCAN+rVV10 can choose the wrong magnetic order, or give one to a crystal that really has none."], "caution": "Some of these results are doubtful; see the notes after them.", "values": {"refractive_index_at_long_wavelengths": 2.06, "electronic_permittivity": 4.25, "refractive_index_at_589_nm": 2.16, "refractive_index_at_589_nm_by_polarisation": {"at 45° from c": 2.0, "at 46° from c": 2.15, "at 39° from b": 2.33}, "birefringence_at_long_wavelengths": 0.153, "birefringence_at_589_nm": 0.326, "abbe_number": null, "onset_of_direct_absorption_at_1_per_μm_eV": 1.65, "onset_above_band_gap_eV": 0.1, "onset_of_direct_absorption_at_10_per_μm_eV": 2.59, "direct_absorption_at_589_nm_per_μm": 0, "efficiency_of_an_ideal_solar_cell_0.5_μm_thick_by_direct_absorption_percent": 20.9}, "structure": {"cell": {"a": 11.276, "b": 6.862, "c": 5.982, "beta": 98.6}, "sites": [["Tl", "2a", 0, 0, 0], ["Os", "2a", 0.3855, 0, 0.2731], ["H", "2a", 0.3751, 0, 0.7601], ["Cl", "2a", 0.2751, 0, 0.5789], ["Cl", "2a", 0.4948, 0, 0.9687], ["Cl", "4b", 0.0102, 0.2581, 0.4486], ["Cl", "4b", 0.2603, 0.2401, 0.0938]], "relaxed_in": "r²SCAN+rVV10", "starting_structure": "a calculated one from the Alexandria database"}, "ground_state": {"method": "r²SCAN+rVV10", "program": "dft", "energy_above_hull_meV_per_atom": 55, "magnetic_order": "antiferromagnetic"}, "notes_on_the_results": {"notes": ["Every transition is moved up by 1.08 eV, which makes the least direct gap 1.64 eV, as in HSE06. The band gap in HSE06 is 1.55 eV, and without phonons nothing is absorbed between the two.", "The transition across r²SCAN+rVV10's least direct gap is forbidden or nearly so: its Kane energy 2|p|²/m is under 0.01 eV. No transition at that point up to 3.0 eV higher has a mean Kane energy of 1 eV.", "The polarisations' onsets lie close together: their spread, from where one reaches 1 per μm to where all do, is 0.07 eV.", "Up to 9 eV, the mean ε₂, smoothed by 0.1 eV, has 5 peaks, of which the lowest in energy and the most prominent are 0.89 at 1.8 eV, 1.5 at 2.6 eV, 4.1 at 3.6 eV and 5.5 at 7.5 eV.", "The mean index rises by 0.4060 from 656 to 486 nm, for an Abbe number of 2.9, which doesn't count, since the crystal absorbs at or near those wavelengths.", "Sunlight (AM1.5G) offers 27.4 mA/cm² above the band gap of 1.55 eV, of which a film 500 nm thick on a mirror, with no reflection at its front, absorbs 18.4 by direct transitions. With only the radiative loss of a perfect absorber with that gap, a film's efficiency would be 20.9%. That is as uncertain as the absorption near the edge.", "The shift exceeds the gap that it corrects, so the strength of the absorption near the edge is uncertain. Where that absorption is strong, the index is uncertain too, even at long wavelengths. In a magnet one shift for all transitions is crude, and those within an ion's own shell, which colour many such crystals, are missing. With Tl, spin–orbit coupling could lower the edge by anything from almost nothing to about 1.2 eV, and no value from this spectrum is corrected for that. If p, d or f levels of Tl and Os form a band edge, spin–orbit coupling mixes them, which can brighten a weak or forbidden transition, though not one that parity forbids.", "The remaining notes are on the crystal's structure and ground state.", "The crystal's relaxation began in space group P1 with 9 atoms in the primitive cell, and ended within 0.03 Å of the higher symmetry of space group Cm."]}, "run_times": {"this_property": ["HSE06 single point with band energies (18 atoms, 18 k-points, bands at 7 k-points, spin-polarised): 1.7 min on 16 vCPUs (Intel Xeon).", "r²SCAN+rVV10 single point with independent-particle optics (18 atoms, 90 k-points, 165 bands, k·p interpolation between the k-points, spin-polarised): 3.1 min on 16 vCPUs (Intel Xeon).", "r²SCAN+rVV10 single point with independent-particle optics (18 atoms, 90 k-points, 1 k-point for the optics, 38 empty bands, spin-polarised): 2.2 min on 16 vCPUs (Intel Xeon).", "Together these used 1.9 vCPU-hours."]}}